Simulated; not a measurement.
{"formula": "PdPtAg2", "space_group": "R3m", "property": "electric field gradients and quadrupole couplings", "method": {"name": "r²SCAN", "program": "our DFT code", "known_error": "These runs use's own PAW data, which differ from the ground state's."}, "notes": ["The gradients are for atoms at rest. Vzz is the tensor's principal value of largest size. A coupling is the size of eQVzz/h, for the isotope's tabulated quadrupole moment Q (Stone, IAEA, INDC(NDS)-0833, 2021). A site's number counts its element's sites in the structure's order.", "Spin–orbit coupling is left out, which can move the gradients at and beside Pt. In our tests it moved some heavy elements' by next to nothing, and Bi's in Bi₂Se₃ by over half.", "We haven't compared a gradient at Pt with measurement, so the known error doesn't cover it."], "caution": "Some of these results are doubtful; see the notes after them.", "values": {"sites": {"Pd": {"Vzz_1e21_V_per_m2": -1.39, "asymmetry": 0.0, "isotope": "105Pd", "quadrupole_coupling_size_MHz": 22.2, "highest_NQR_line_MHz": 6.67}, "Pt": {"Vzz_1e21_V_per_m2": -3.01, "asymmetry": 0.0, "Vzz_axis": "along c"}, "Ag1": {"Vzz_1e21_V_per_m2": -4.43, "asymmetry": 0.0}, "Ag2": {"Vzz_1e21_V_per_m2": -4.51, "asymmetry": 0.0}}}, "structure": {"cell": {"a": 2.8, "c": 28.244}, "sites": [["Pd", "3a", 0, 0, 0], ["Pt", "3a", 0, 0, 0.167], ["Ag", "3a", 0, 0, 0.4157], ["Ag", "3a", 0, 0, 0.5846]], "relaxed_in": "r²SCAN", "starting_structure": "a calculated one from the Alexandria database"}, "ground_state": {"method": "r²SCAN", "program": "our DFT code", "energy_above_hull_meV_per_atom": 7, "magnetic_order": "none"}, "notes_on_the_results": {"notes": ["By Löwdin's projections in our DFT code, Pt's d orbitals hold 9.10 electrons, and dxy + dx²−y² − (dxz + dyz)/2 − dz² is −0.29, with z along the axis of Vzz. These counts move charge from anions to cations, so they compare only between sites with like neighbours, and to about 0.03 electron. A positive imbalance makes Vzz more positive, but uneven p orbitals, which aren't counted, often outweigh it.", "The gradient at Pd and Pt is what is left of large parts that cancel. In our repeats of gradients over 0.3 × 10²¹ V/m² that passed our other checks, our DFT code's and VASP's sizes differed by over a quarter at 3 of 36 sites of Pd.", "At Pd, Ag1 and Ag2, a coarser mesh of k-points may change the gradient by up to a quarter, or by 0.04 × 10²¹ V/m² where it is small."]}, "run_times": {"this_property": ["Our DFT code, r²SCAN single point with electric field gradients (4 atoms, 16,000 k-points): 1.7 min on 4 vCPUs (Intel Xeon).", "Our DFT code, r²SCAN single point with electric field gradients on a coarser k-mesh as a check (4 atoms, 6,912 k-points): 2.1 min on 4 vCPUs (Intel Xeon).", "Our DFT code, r²SCAN single point (4 atoms, 3,456 k-points): 46 s on 4 vCPUs (Intel Xeon).", "Together these used 18 vCPU-minutes."]}}